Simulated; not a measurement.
{"formula": "Sc3NbPt12", "space_group": "P4/mmm", "property": "relaxed structure and formation energy", "method": {"name": "r²SCAN", "program": "our DFT code", "known_error": "On alloys and other crystals with few anions or none in our tests, it missed measured formation enthalpies by 0.05 eV per atom and volumes by 1.5% on average. Its competing phases and elements may have used any of our builds. Put on one zero, their energies agreed within 0.13 meV per atom in nine of ten, but about one magnetic run in fifty ended in another state."}, "notes": ["A learned potential took the relaxation's first steps, and DFT finished it. No distortion of lower symmetry was looked for, except any that an order of spins or orbitals brings, so the crystal may be unstable against one.", "The values with spin–orbit coupling rest on a further run, with no atom moved. All the others leave it out. In our tests on six compounds, our DFT code and VASP differed by 0.01 eV per atom on average in the coupling's effect on the formation energy.", "The hull is built from a list of measured and predicted phases of these elements, in the same method. Most of those were relaxed by a learned potential and then loosely by DFT, which in a few left the potential's cell as it was.", "In our tests the cohesive energies of 22 transition metals missed by 0.4 eV per atom on average, and a compound carries its elements' errors in proportion.", "The states at the Fermi level are averaged over about 0.1 eV.", "A label such as Sc1 counts that element's sites, in the structure's order.", "The formation energy is relative to hcp Sc (ferromagnetic in r²SCAN, unlike the real metal; the moments lower that metal by about 40 meV per Sc atom), bcc Nb and fcc Pt.", "Our list of phases has no other structure of this formula, so none was compared."], "values": {"formation_energy_eV_per_atom": -1.03, "energy_above_hull_meV_per_atom": 0, "cohesive_energy_eV_per_atom": 6.45, "band_gap_eV": 0.0, "states_at_fermi_level_per_eV_per_atom": 0.46, "unenhanced_sommerfeld_coefficient_mJ_per_K2_per_mol_of_atoms": 1.07, "density_g_per_cm3": 16.95, "volume_Å3_per_atom": 15.73, "magnetic_order": "none", "formation_energy_with_spin_orbit_eV_per_atom": -1.002, "band_gap_with_spin_orbit_eV": 0.0, "states_at_fermi_level_with_spin_orbit_per_eV_per_atom": 0.48, "dimensions_of_bonding": 3, "is_polar": false, "nearest_neighbours_Å": {"Nb–Pt": 2.77, "Pt–Pt": 2.77, "Sc–Pt": 2.77}, "neighbours": {"Sc1 and Sc2": "12 Pt at 2.77 to 2.89 Å [cuboctahedron]", "Nb": "12 Pt (8 at 2.77 and 4 at 2.81 Å) [cuboctahedron]", "Pt1, Pt3 and Pt4": "4 Sc at 2.77 to 2.82 Å and 8 Pt at 2.81 to 2.83 Å [cuboctahedron]", "Pt2": "8 Pt at 2.77 Å and 4 Nb at 2.81 Å [cuboctahedron]", "Pt5": "2 Nb at 2.77 Å, 8 Pt (2 at 2.77, 4 at 2.81 and 2 at 2.83 Å) and 2 Sc at 2.89 Å [cuboctahedron]"}, "shortest_distances_of_other_pairs_Å": {"Sc–Sc": 3.93, "Nb–Nb": 3.98}, "lowest_mixture_of_other_formulas": [{"formula": "ScPt3", "space_group": "Pm-3m", "share_of_atoms": 0.75, "formation_energy_eV_per_atom": -1.119, "structure_is_from": "the Materials Project"}, {"formula": "NbPt3", "space_group": "Pmmn", "share_of_atoms": 0.25, "formation_energy_eV_per_atom": -0.724, "structure_is_from": "the Materials Project"}], "energy_above_that_mixture_meV_per_atom": -10}, "structure": {"cell": {"a": 3.977, "c": 15.913}, "sites": [["Sc", "1a", 0, 0, 0], ["Sc", "2g", 0, 0, 0.2469], ["Nb", "1b", 0, 0, 0.5], ["Pt", "1c", 0.5, 0.5, 0], ["Pt", "1d", 0.5, 0.5, 0.5], ["Pt", "2h", 0.5, 0.5, 0.252], ["Pt", "4i", 0, 0.5, 0.1253], ["Pt", "4i", 0, 0.5, 0.3787]], "relaxed_in": "r²SCAN", "before_relaxation": {"source": "a guess, made by putting other elements into a known structure and scaling its cell", "space_group": "P4/mmm", "cell": {"a": 4.002, "c": 15.989}, "sites": [["Sc", "1a", 0, 0, 0], ["Sc", "2g", 0, 0, 0.2467], ["Nb", "1b", 0, 0, 0.5], ["Pt", "1c", 0.5, 0.5, 0], ["Pt", "1d", 0.5, 0.5, 0.5], ["Pt", "2h", 0.5, 0.5, 0.253], ["Pt", "4i", 0, 0.5, 0.1262], ["Pt", "4i", 0, 0.5, 0.3797]]}}, "notes_on_the_results": {"notes": ["No lower state came from starting with parallel spins."]}, "run_times": {"relaxation_and_ground_state": ["The learned potential PET-MAD, first guess at the structure, which DFT may not use (16 atoms): 13 s on 4 vCPUs (AMD EPYC).", "Our DFT code, r²SCAN single point, 2 runs (16 atoms): 27 s (243 k-points, light settings) and 28 s (32 k-points, spin-polarised) on 4 vCPUs (Intel Xeon).", "Our DFT code, r²SCAN single point, 3 runs (16 atoms): from 20 s (243 k-points, spin-polarised, light settings) to 32 s (864 k-points) on 16 vCPUs (Intel Xeon), summing to 75 s.", "Our DFT code, r²SCAN relaxation (16 atoms, 196 k-points, 6 steps): 20 s on 16 vCPUs (Intel Xeon).", "Our DFT code, r²SCAN single point with band energies (16 atoms, 196 k-points, bands at 111 k-points): 17 s on 16 vCPUs (Intel Xeon).", "Our DFT code, r²SCAN single point with density of states (16 atoms, 98 k-points, 784-point k-mesh for the density of states): 17 s on 16 vCPUs (Intel Xeon).", "Our DFT code, r²SCAN+SOC single point with density of states (16 atoms, 98 k-points, 784-point k-mesh for the density of states): 61 s on 16 vCPUs (Intel Xeon).", "Together these used 55 vCPU-minutes."]}}